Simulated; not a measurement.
{"material": "amorphous HfSiO₄", "defect": "Sb in place of Hf", "method": "These results are calculated by density functional theory, in the hybrid HSE06 unless a key names another functional. The film is modelled by 6 periodic cells, with no surface, which were chosen from 8 for a low energy, a wide gap and few dangling bonds. First the learned potential PET-MAD-S 1.6 quenched them from the melt at about 70 K/ps, with springs to keep hot anions from pairing. r²SCAN then aged each by keeping whichever of over 100 local disturbances lowered it, and r²SCAN+rVV10 relaxed it to zero stress. Plain r²SCAN then relaxed its atoms once more. Each site is a random Hf atom of a cell. The film only relaxes about the defect, and isn't melted or annealed with it, so an impurity that was there during growth may be bonded otherwise. Our plane-wave PAW DFT code relaxed each charge at fixed volume and spin, first in r²SCAN (500 eV) from distorted starts and from the neighbouring charges' structures, and then in HSE06 (450 eV) from the best of those, at Γ. Spin–orbit coupling and zero-point motion are left out. Charged cells have Kumagai and Oba's correction, and vertical levels that of Gake et al., both in our own code, with the film's dielectric constants from perturbation theory in r²SCAN, at Γ in one to three of its cells.", "known_error": "In our tests, mostly on vacancies, H and main-group guests in oxides and nitrides, a site's thermodynamic level in HSE06 moved by 0.05 eV in VASP at the same structures (root mean square), by 0.2 in a cell four times as large, and by 0.2 with 60% more starts, which moved a mean of six sites by 0.1. Most hardly moved, and a few by 1 eV or more. Those starts moved HSE06's vertical levels by 0.4 eV, and formation energies in both HSE06 and r²SCAN by 0.2, apart from two sites in Si₃N₄. Where we compared them, HSE06's gaps of such cells lay from about 1.5 eV under measured ones (SiO₂ and AlN) to about 1 over (Nb₂O₅), so whether a level near an edge is in a real film's gap isn't settled.", "check_against_measurements": "In HSE06, eleven vertical levels in amorphous oxides were 0.9 eV from measured absorption, photoemission and detrapping energies (root mean square), which misses our bar of 0.6, though an absorption also has the attraction that these leave out. The error in a change was 1.2 eV, against 2.1 for predicting none. HSE06's thermodynamic levels in two silicate glasses failed against redox potentials in melts: under 80% of pairs were in order, and changes were worse than predicting none. A melt compensates each charge and these cells don't, and the errors follow the defect's charge, by about 1 eV for each unit.", "definitions": "A level is the Fermi level at which two relaxed charges are equal in energy, whatever barrier lies between them. A vertical level keeps the atoms of its first charge, and has no attraction between electron and hole. Each method's edges are its own highest filled and lowest empty levels of the same cell with nothing added. They can be tail states, and they and the film's own traps can lie on the miscoordinated atoms that a fast quench leaves. U is the level at which a charge gains an electron less that at which it loses one. It is given only at sites where every carrier is on or beside the defect, and the spin on the Sb changes in both steps with no bond between anions made or broken, so its mean needn't be the difference of the mean levels. A carrier counts as spread if under about half of it lies in a sphere of 15 atoms' volume. So small a cell can't hold a shallow, hydrogen-like state. A state with no unpaired electron is spin-restricted. Each method has its own state of each charge, which is the lowest that it found, except that one with a spread carrier has to be 0.7 eV lower to count, and one with a carrier trapped elsewhere 0.5 eV. Charges that weren't tried can be lower, as the film itself can trap further carriers. A bond is any contact within 0.45 Å of the covalent radii's sum that no third atom bridges at over 80°. Formation energies have the Fermi level at the method's own valence edge, and exchange atoms with rhombohedral Sb and hcp Hf. They leave out what the glass itself gained, where undoing the defect shows a gain. If the Sb held all the change, its formal valence would be the charge plus 4. An atom's spin or share is that in its Voronoi cell.", "charges_tried": ["+1", "0", "−1"], "site": "3 of 6", "place_angstrom": [10.28, 5.76, 9.98], "bonds_of_the_Hf_that_was_there_in_r2scan": "O at 1.96, O at 2.01, O at 2.01, O at 2.13, O at 2.13, O at 2.52 Å", "the_host_cells_atoms_by_number_of_bonds_in_r2scan": {"Hf": {"5": 3, "6": 9, "7": 6}, "O": {"2": 35, "3": 35, "4": 2}, "Si": {"4": 18}}, "structure_before_relaxing_made_from_the_r2scan_host": {"lattice_angstrom": [[11.518, -0.113, 0.34], [-0.113, 11.461, 0.199], [0.34, 0.199, 11.289]], "positions_angstrom": {"Hf1": [7.66, 9.2, 2.18], "Hf2": [6.88, 6.23, 3.73], "Hf3": [9.66, 10.24, 7.6], "Hf4": [7.88, 3.55, 4.8], "Hf5": [1.87, 8.16, 2.47], "Hf6": [10.61, 1.58, 5.61], "Hf7": [9.3, 8.92, 10.45], "Hf8": [7.27, 6.75, 11.38], "Hf9": [7.3, 0.22, 5.04], "Hf10": [2.53, 3.62, 5.85], "Hf11": [1.2, 1.51, 1.29], "Hf12": [2.42, 6.29, 8.42], "Hf13": [11.29, 7.45, 7.28], "Hf14": [5.84, 5.38, 6.86], "Hf15": [1.48, 0.86, 7.5], "Hf16": [9.59, 0.59, 2.69], "Hf17": [4.98, 1.98, 6.75], "O18": [6.54, 9.59, 6.0], "O19": [5.34, 0.03, 6.17], "O20": [5.98, 5.49, 8.83], "O21": [7.21, 1.67, 10.68], "O22": [5.86, 9.75, 2.57], "O23": [10.62, 7.07, 11.47], "O24": [10.53, 7.1, 2.91], "O25": [0.44, 6.56, 8.76], "O26": [6.72, 6.99, 5.91], "O27": [11.37, 9.42, 6.47], "O28": [9.76, 3.47, 5.84], "O29": [6.53, 2.09, 5.36], "O30": [7.47, 4.14, 2.76], "O31": [2.27, 10.68, 8.38], "O32": [4.5, 3.94, 6.6], "O33": [4.78, 9.69, 8.24], "O34": [9.92, 5.5, 7.9], "O35": [4.1, 11.14, 3.84], "O36": [10.92, 6.75, 5.5], "O37": [9.6, 9.0, 1.24], "O38": [0.94, 3.48, 1.36], "O39": [8.79, 10.44, 9.35], "O40": [4.07, 6.64, 6.83], "O41": [8.59, 7.06, 9.86], "O42": [3.47, 5.2, 9.66], "O43": [3.64, 10.18, 10.57], "O44": [4.86, 0.98, 9.79], "O45": [3.94, 9.11, 5.83], "O46": [4.98, 6.28, 3.23], "O47": [0.95, 9.36, 3.75], "O48": [2.9, 8.11, 9.14], "O49": [2.88, 7.24, 4.4], "O50": [5.47, 6.03, 11.29], "O51": [6.28, 4.71, 4.91], "O52": [9.72, 2.86, 8.24], "O53": [4.51, 0.02, 1.01], "O54": [0.67, 8.42, 0.95], "O55": [7.76, 8.18, 4.07], "O56": [0.88, 2.35, 5.79], "O57": [3.36, 9.27, 2.07], "O58": [7.47, 6.99, 1.95], "O59": [11.11, 0.34, 1.5], "O60": [1.78, 7.71, 6.72], "O61": [3.01, 4.6, 4.2], "O62": [3.63, 1.87, 4.95], "O63": [3.06, 2.02, 7.4], "O64": [8.87, 5.54, 4.36], "O65": [5.37, 3.51, 10.48], "O66": [1.83, 4.95, 7.04], "O67": [8.08, 4.77, 0.2], "O68": [8.18, 10.69, 3.71], "O69": [2.5, 6.3, 2.16], "O70": [0.56, 1.94, 8.87], "O71": [9.82, 1.42, 10.4], "O72": [8.67, 0.18, 6.36], "O73": [10.49, 8.63, 8.75], "O74": [10.81, 3.91, 10.33], "O75": [2.63, 1.03, 11.13], "O76": [8.84, 8.62, 6.59], "O77": [10.95, 2.26, 3.45], "O78": [10.83, 11.32, 4.65], "O79": [7.52, 8.84, 11.43], "O80": [8.19, 11.25, 1.25], "O81": [11.07, 0.33, 7.19], "O82": [8.67, 1.66, 4.22], "O83": [1.79, 11.28, 5.4], "O84": [9.98, 4.26, 1.9], "O85": [8.54, 2.22, 1.32], "O86": [6.26, 2.34, 8.23], "O87": [11.47, 4.84, 3.86], "O88": [7.74, 4.32, 6.9], "O89": [2.12, 1.01, 2.9], "Si90": [3.19, 7.68, 5.93], "Si91": [7.57, 8.34, 5.68], "Si92": [10.4, 6.05, 4.17], "Si93": [11.27, 3.71, 2.73], "Si94": [9.3, 4.13, 7.3], "Si95": [10.69, 7.78, 1.45], "Si96": [8.47, 3.89, 1.51], "Si97": [5.95, 2.17, 9.79], "Si98": [3.33, 9.64, 9.08], "Si99": [4.42, 10.41, 2.42], "Si100": [5.05, 9.92, 6.68], "Si101": [5.02, 5.05, 10.07], "Si102": [3.41, 5.94, 3.43], "Si103": [0.46, 10.37, 4.87], "Si104": [4.0, 0.22, 10.91], "Si105": [8.57, 1.3, 11.39], "Si106": [2.99, 0.63, 4.18], "Si107": [10.66, 2.5, 9.55], "Sb108": [10.28, 5.76, 9.98]}}, "gap_in_hse06_ev": 6.04, "gap_in_r2scan_ev": 4.88, "levels": [{"charges": "+1/0", "above_valence_edge_in_hse06_ev": 3.02, "below_conduction_edge_in_hse06_ev": 3.02, "above_valence_edge_in_r2scan_ev": 2.18}, {"charges": "0/−1", "above_valence_edge_in_hse06_ev": 2.42, "below_conduction_edge_in_hse06_ev": 3.61, "above_valence_edge_in_r2scan_ev": 1.69}, {"charges": "+1/−1", "above_valence_edge_in_hse06_ev": 2.72, "below_conduction_edge_in_hse06_ev": 3.32, "above_valence_edge_in_r2scan_ev": 1.94}], "vertical_levels": [{"from_charge": "+1", "to_charge": "0", "above_valence_edge_in_hse06_ev": 4.91, "below_conduction_edge_in_hse06_ev": 1.12}, {"from_charge": "0", "to_charge": "+1", "above_valence_edge_in_hse06_ev": 1.07, "below_conduction_edge_in_hse06_ev": 4.96}, {"from_charge": "0", "to_charge": "−1", "above_valence_edge_in_hse06_ev": 4.08, "below_conduction_edge_in_hse06_ev": 1.95}, {"from_charge": "−1", "to_charge": "0", "above_valence_edge_in_hse06_ev": 0.99, "below_conduction_edge_in_hse06_ev": 5.05}], "u_by_charge_in_hse06_ev": {"0": -0.6}, "states_in_hse06": [{"charge": "+1", "unpaired_electrons": 0, "lowest_of_the_charges_tried_at_fermi_levels": "below 2.72 eV", "formation_energy_in_r2scan_ev": 5.72, "correction_included_in_hse06_ev": 0.08, "bonds_of_the_added_Sb": "O at 1.88, O at 1.90, O at 1.91, O at 1.94, O at 2.03 Å", "unpaired_electrons_tried_in_either_method": [0], "starts": {"HSE06": 1, "r²SCAN": 7}, "largest_force_ev_per_angstrom": 0.024, "relaxed_positions_of_atoms_that_moved_over_0.15_angstrom": {"Hf7": [9.21, 9.05, 10.38], "Hf8": [7.3, 6.6, 11.41], "O23": [10.93, 6.43, 11.7], "O28": [9.75, 3.42, 5.99], "O30": [7.39, 4.06, 2.87], "O34": [9.94, 5.44, 8.04], "O37": [9.59, 8.64, 1.04], "O41": [8.9, 6.92, 10.06], "O52": [9.59, 2.88, 8.44], "O54": [0.64, 8.27, 0.93], "O67": [7.93, 4.57, 0.31], "O71": [9.88, 1.51, 10.58], "O79": [7.48, 8.7, 11.29], "O80": [8.28, 11.03, 1.1], "O84": [9.85, 4.01, 2.0], "O85": [8.36, 2.02, 1.45], "Si95": [10.72, 7.5, 1.41], "Si96": [8.33, 3.71, 1.61], "Sb108": [10.46, 5.77, 9.98]}}, {"charge": "0", "unpaired_electrons": 1, "carriers": "on or beside the defect", "formation_energy_in_r2scan_ev": 7.9, "bonds_of_the_added_Sb": "O at 1.96, O at 2.00, O at 2.01, O at 2.19, O at 2.23 Å", "atoms_with_most_spin": [{"atom": "Sb108", "spin": 0.34}, {"atom": "O74", "spin": 0.21, "from_the_added_atom_angstrom": 2.0, "bonds": "Si at 1.63, Sb at 2.00 Å"}, {"atom": "O41", "spin": 0.17, "from_the_added_atom_angstrom": 2.2, "bonds": "Hf at 2.06, Hf at 2.08, Sb at 2.19 Å"}], "unpaired_electrons_tried_in_either_method": [1], "starts": {"HSE06": 1, "r²SCAN": 14}, "largest_force_ev_per_angstrom": 0.009, "relaxed_positions_of_atoms_that_moved_over_0.15_angstrom": {"O34": [10.02, 5.62, 7.71], "O52": [9.73, 3.11, 8.44], "O67": [7.89, 4.69, 0.31], "O71": [9.86, 1.61, 10.5], "O74": [11.19, 3.99, 10.39], "Si107": [10.75, 2.62, 9.61]}}, {"charge": "−1", "unpaired_electrons": 0, "carriers": "on or beside the defect", "lowest_of_the_charges_tried_at_fermi_levels": "above 2.72 eV", "formation_energy_in_r2scan_ev": 9.59, "correction_included_in_hse06_ev": 0.26, "bonds_of_the_added_Sb": "O at 1.99, O at 2.03, O at 2.08 Å", "unpaired_electrons_tried_in_either_method": [0, 2], "starts": {"HSE06": 1, "r²SCAN": 17}, "largest_force_ev_per_angstrom": 0.031, "relaxed_positions_of_atoms_that_moved_over_0.15_angstrom": {"O23": [10.54, 7.17, 11.35], "O24": [10.38, 7.03, 2.79], "O34": [10.08, 5.67, 7.45], "O36": [11.04, 6.97, 5.3], "O41": [8.26, 7.27, 9.82], "O52": [9.87, 3.22, 8.42], "O67": [7.81, 4.77, 0.36], "O71": [9.85, 1.64, 10.44], "O74": [11.36, 3.91, 10.44], "O79": [7.47, 8.93, 11.56], "Si94": [9.39, 4.25, 7.27], "Si107": [10.84, 2.62, 9.61], "Sb108": [10.38, 5.62, 9.97]}}]}